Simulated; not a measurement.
{"formula": "TlMnBr6", "space_group": "C2/m", "property": "band gap", "method": {"name": "HSE06, without phonons or spin–orbit coupling, but for the values that name the coupling", "program": "dft", "known_error": "In our tests on 44 magnetic insulators of 3d metals, HSE06 missed the measured gap, mostly an edge of absorption, by 0.7 eV on average, and was usually too wide."}, "notes": ["Whether the gap is direct is judged in the zone of the magnetic cell, which is twice as large as the crystal's primitive cell and folds its bands.", "HSE06 can hold up moments and open a false gap in a compound that is really a metal, as many with one d electron or a mixed valence are.", "That is with the moments along c, and is only an estimate, since a magnet's band edges may be other states in the two methods.", "The remaining notes are on the crystal's structure and ground state.", "r²SCAN+U+rVV10 can choose the wrong magnetic order, or give one to a crystal that really has none."], "values": {"band_gap_eV": 1.09, "gap_type": "indirect", "least_direct_gap_eV": 1.26, "band_gap_with_spin_orbit_eV": 1.06, "sizes_of_the_largest_moments_within_atomic_spheres_μB": {"Mn": 3.97}}, "structure": {"cell": {"a": 6.737, "b": 11.036, "c": 6.703, "beta": 109.05}, "sites": [["Tl", "2a", 0, 0, 0], ["Mn", "2d", 0, 0.5, 0.5], ["Br", "4i", 0.2365, 0, 0.7511], ["Br", "8j", 0.2122, 0.3373, 0.7251]], "relaxed_in": "r²SCAN+U+rVV10 (U = 1.7 eV on Mn)", "starting_structure": "a calculated one from the Alexandria database"}, "ground_state": {"method": "r²SCAN+U+rVV10", "program": "dft", "energy_above_hull_meV_per_atom": 101, "band_gap_eV": 0.35, "band_gap_with_spin_orbit_eV": 0.31, "magnetic_order": "antiferromagnetic"}, "notes_on_the_results": {"notes": ["The gap with spin–orbit coupling is HSE06's, less the 0.03 eV that the coupling takes from the gap in r²SCAN+U+rVV10 on this structure.", "The coupling changes the ground state's gap by at most a third, and on average narrows its direct gaps by under a third of the least one, so the bands are taken not to be inverted by it."]}, "run_times": {"this_property": ["HSE06 single point with band energies (16 atoms, 18 k-points, bands at 8 k-points, spin-polarised): 47 s on 16 vCPUs (Intel Xeon)."]}}